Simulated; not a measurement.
{"formula": "Na2MoBr6", "space_group": "R-3", "property": "phonon spectrum", "method": {"name": "harmonic phonons by finite displacements in r²SCAN+U+rVV10", "program": "The DFT code for the forces and phonopy 4.13 for the interpolation, with our own scripts for the force constants and sums", "known_error": "In our tests of r²SCAN on magnetic insulators, mostly with a U, the highest optical frequency at Γ, without any longitudinal shift, was typically 1% from the measured one and at worst 35% (17 crystals), and the entropy, which lacks the spins' part, up to 22% too low (4)."}, "notes": ["The force constants are from frozen waves at 4 distinct wavevectors, on a superlattice that is at least 14 Å across.", "The LO–TO splitting is from Born charges and ε∞ found by perturbation theory with PBEsol+U, on the crystal as relaxed in PBEsol+U, with a U of 4.38 eV on Mo, so the longitudinal modes and the highest frequency are less sure than the rest.", "The optical frequencies at Γ are without the shift of the longitudinal modes.", "The sums over the modes are given whether or not the crystal survives to each temperature, and leave out anharmonicity, thermal expansion and the spins' part.", "An instability between the calculated wavevectors could be missed, as could a weak one to a uniform strain.", "The Debye temperature is that of a Debye spectrum with the same mean frequency, and can lie far from the usual one, which rests on the sound waves.", "The dispersion's lines are in the reciprocal axes of the conventional cell, and run from Γ up to the wave that doubles the primitive cell. A point with * is interpolated, which is least sure for the lowest branches, and can make a real mode imaginary. At ζ = 0 the longitudinal modes have their shift for that direction.", "Wavevectors q are in the reciprocal axes of the conventional cell.", "The remaining notes are on the crystal's structure and ground state.", "r²SCAN+U+rVV10 can choose the wrong magnetic order, or give one to a crystal that really has none."], "caution": "The crystal's structure or ground state is in some doubt; see the notes after the results.", "structure": {"cell": {"a": 7.049, "c": 17.986}, "sites": [["Na", "6c", 0, 0, 0.3194], ["Mo", "3a", 0, 0, 0], ["Br", "18f", 0.0255, 0.3078, 0.0833]], "relaxed_in": "r²SCAN+U+rVV10 (U = 2.7 eV on Mo)", "starting_structure": "a calculated one, made by putting other elements into a structure from the Materials Project or the Crystallography Open Database and relaxing it with the learned potential PET-OMat"}, "values": {"has_imaginary_modes": false, "highest_frequency_cm-1": 259, "optical_frequencies_at_gamma_cm-1": [32, 66, 66, 77, 77, 85, 98, 99, 99, 115, 115, 117, 140, 144, 144, 150, 167, 167, 180, 180, 193, 227, 231, 231], "highest_longitudinal_frequency_at_gamma_cm-1": 255, "frequencies_at_zone_boundary_cm-1": {"q = (0, 0, 3/2)": [24, 24, 25, 44, 62, 62, 81, 82, 82, 93, 93, 100, 112, 112, 113, 135, 135, 140, 150, 167, 167, 180, 180, 191, 230, 230, 259], "q = (0, 1/2, 1)": [29, 34, 42, 55, 57, 63, 65, 74, 90, 92, 93, 101, 114, 115, 120, 124, 140, 145, 158, 168, 171, 171, 188, 192, 232, 246, 247], "q = (1/2, 0, 1/2)": [30, 30, 41, 55, 56, 57, 64, 72, 91, 93, 96, 104, 112, 112, 118, 119, 146, 152, 157, 167, 170, 171, 190, 195, 221, 240, 257]}, "dispersion_cm-1": {"(ζ, 0, 0)": {"ζ = 0": [0, 0, 0, 32, 66, 66, 77, 79, 85, 98, 99, 99, 115, 116, 117, 140, 144, 144, 150, 167, 180, 180, 188, 193, 227, 231, 255], "ζ = 3/4*": [27, 28, 35, 43, 54, 64, 74, 79, 88, 91, 97, 104, 109, 112, 116, 127, 143, 144, 153, 167, 174, 177, 181, 192, 233, 238, 250], "ζ = 3/2": [29, 34, 42, 55, 57, 63, 65, 74, 90, 92, 93, 101, 114, 115, 120, 124, 140, 145, 158, 168, 171, 171, 188, 192, 232, 246, 247]}, "(ζ, ζ, 0)": {"ζ = 0": [0, 0, 0, 32, 66, 66, 77, 79, 85, 98, 99, 99, 115, 116, 117, 140, 144, 144, 150, 167, 180, 180, 188, 193, 227, 231, 255], "ζ = 1/3*": [31, 40, 43, 50, 52, 54, 71, 73, 80, 96, 103, 105, 112, 115, 115, 131, 136, 153, 159, 164, 169, 171, 186, 192, 229, 246, 252], "ζ = 1/2": [29, 34, 42, 55, 57, 63, 65, 74, 90, 92, 93, 101, 114, 115, 120, 124, 140, 145, 158, 168, 171, 171, 188, 192, 232, 246, 247]}, "(0, 0, ζ)": {"ζ = 0": [0, 0, 0, 32, 66, 66, 77, 77, 85, 98, 99, 99, 115, 115, 117, 140, 144, 144, 151, 167, 167, 180, 180, 193, 231, 231, 253], "ζ = 3/4*": [16, 16, 23, 34, 64, 64, 80, 80, 83, 97, 97, 99, 113, 113, 115, 140, 140, 140, 150, 167, 167, 180, 180, 192, 230, 230, 256], "ζ = 3/2": [24, 24, 25, 44, 62, 62, 81, 82, 82, 93, 93, 100, 112, 112, 113, 135, 135, 140, 150, 167, 167, 180, 180, 191, 230, 230, 259]}}, "density_of_states": {"bin_width_cm-1": 20, "percent_of_modes": [1, 9, 10, 10, 11, 15, 6, 9, 11, 7, 0, 5, 6]}, "mean_frequency_cm-1": 123, "mean_frequency_by_element_cm-1": {"Na": 147, "Mo": 176, "Br": 106}, "debye_temperature_of_the_mean_frequency_K": 235, "widest_gap_cm-1": 26, "branch_groups": [{"branches": 24, "range_cm-1": [0, 195], "kinetic_energy_percent": {"Br": 71, "Na": 24}}, {"branches": 3, "range_cm-1": [221, 259], "kinetic_energy_percent": {"Mo": 61, "Br": 33}}], "zero_point_energy_meV_per_atom": 22.8, "vibrational_free_energy_meV_per_atom": {"50 K": 21, "100 K": 14, "200 K": -13, "298 K": -52, "600 K": -215, "1000 K": -491}, "vibrational_entropy_J_per_K_mol_atoms": {"50 K": 7.8, "100 K": 18.4, "200 K": 33.1, "298 K": 42.6, "600 K": 59.7, "1000 K": 72.4}, "isochoric_heat_capacity_J_per_K_mol_atoms": {"50 K": 11.3, "100 K": 18.9, "200 K": 23.1, "298 K": 24.1, "600 K": 24.7, "1000 K": 24.9}, "isochoric_specific_heat_at_298_K_J_per_g_K": 0.348, "mean_on_site_force_constant_N_per_m": {"Na": 32, "Mo": 217, "Br": 67}, "rms_displacement_along_one_axis_at_298_K_Å": {"Na": 0.2, "Mo": 0.135, "Br": 0.163}, "rms_displacement_along_one_axis_at_0_K_Å": {"Na": 0.079, "Mo": 0.042, "Br": 0.053}, "rms_displacement_by_axis_at_298_K_Å": {"Na": {"c": 0.261, "perpendicular to c": 0.162}, "Mo": {"c": 0.144, "perpendicular to c": 0.131}, "Br": {"c": 0.166, "perpendicular to c": 0.162}}}, "ground_state": {"method": "r²SCAN+U+rVV10", "program": "dft", "energy_above_hull_meV_per_atom": 49, "magnetic_order": "ferromagnetic"}, "notes_on_the_results": {"notes": ["The zone's boundary is listed only where a wave doubles the cell. The softest mode there has 76% of its kinetic energy on Br and 16% on Mo, and moves the atoms mostly perpendicular to c.", "The forces are those of its calculated ferromagnetic order at 0 K.", "The remaining notes are on the crystal's structure and ground state.", "Another structure of this formula, one from Alexandria in space group P2_1/c, lies 13 meV per atom below the crystal.", "The gap in r²SCAN+U+rVV10 may be too narrow, but a U on Mo or W can also open a gap in a crystal that is really a metal."]}, "run_times": {"this_property": ["r²SCAN+U+rVV10 single point, 46 runs (spin-polarised): from 17 s (9 atoms, 6×6×6 k-mesh) to 4.3 min (18 atoms, 108 k-points) on 16 vCPUs, summing to 66 min.", "PBEsol+U single point, 5 runs (9 atoms, spin-polarised): from 5 s (25 k-points, light settings) to 22 s (50 k-points) on 4 vCPUs (Intel Xeon), summing to 60 s.", "PBEsol+U search for the lowest filling of the orbitals, 2 runs (9 atoms, 2×2×2 k-mesh, spin-polarised, light settings): 5 to 17 s each on 4 vCPUs (Intel Xeon).", "PBEsol+U relaxation (9 atoms, 4×4×4 k-mesh, spin-polarised, 7 steps): 28 s on 4 vCPUs (Intel Xeon).", "PBEsol+U relaxation (9 atoms, 162 k-points, spin-polarised, 2 steps): 12 s on 16 vCPUs (Intel Xeon).", "PBEsol+U single point with band energies (9 atoms, 162 k-points, bands at 89 k-points, spin-polarised): 16 s on 16 vCPUs (Intel Xeon).", "PBEsol+U single point with band energies (9 atoms, 162 k-points, bands at 22 k-points, spin-polarised): 19 s on 4 vCPUs (Intel Xeon).", "PBEsol+U DFPT permittivity and Born charges with their ground state (9 atoms, 98 k-points, further k-points of its own for the field's response, spin-polarised): 89 s on 16 vCPUs (Intel Xeon).", "phonopy, phonon spectrum and thermal properties from given force constants (9 atoms): 3 s on 4 vCPUs (AMD EPYC).", "phonopy, phonon density of states from given force constants (9 atoms): 2 s on 4 vCPUs (AMD EPYC).", "phonopy, phonon dispersion from given force constants (9 atoms): 2 s on 4 vCPUs (AMD EPYC).", "Together these used 18 vCPU-hours."]}}